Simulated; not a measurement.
{"formula": "NbNi9As2", "space_group": "P4/mmm", "property": "electric field gradients and quadrupole couplings", "method": {"name": "r²SCAN", "program": "our DFT code", "known_error": "In our tests on 74 crystals, none a known magnet or with a U, 83 quadrupole couplings lay typically 10% from the measured ones, but small ones can be far off, and in four salts with nearly degenerate d orbitals Fe's Mössbauer splittings were mostly 1.6 to 3 times too large."}, "notes": ["The gradients are for atoms at rest. Vzz is the tensor's principal value of largest size. A coupling is the size of eQVzz/h, for the isotope's tabulated quadrupole moment Q (Stone, IAEA, INDC(NDS)-0833, 2021). A site's number counts its element's sites in the structure's order.", "The gradient at Ni1, Ni2, Ni3 and Ni4 is less sure than the known error says. In our repeats of gradients over 0.3 × 10²¹ V/m² that passed our other checks, our DFT code's and VASP's sizes differed by over a quarter at 17 of 48 sites of Ni and 12 of 44 of Ir, against 4% of all others.", "The gradients are those of the magnetic state, whose order, uneven filling of the orbitals or slight distortion can give a site a gradient or an asymmetry that the structure's symmetry forbids. Where it makes a site's atoms differ, the largest is given. An NQR line leaves out the hyperfine field of that order, which would split it."], "caution": "Some of these results are doubtful; see the notes after them.", "structure": {"cell": {"a": 3.578, "c": 10.825}, "sites": [["Nb", "1a", 0, 0, 0], ["Ni", "1c", 0.5, 0.5, 0], ["Ni", "2e", 0, 0.5, 0.5], ["Ni", "2h", 0.5, 0.5, 0.3347], ["Ni", "4i", 0, 0.5, 0.1681], ["As", "2g", 0, 0, 0.3377]], "relaxed_in": "r²SCAN", "starting_structure": "a calculated one from the Alexandria database"}, "values": {"sites": {"Nb": {"Vzz_1e21_V_per_m2": 2.3, "asymmetry": 0.0, "isotope": "93Nb", "quadrupole_coupling_size_MHz": 17.8, "highest_NQR_line_MHz": 2.97}, "Ni1": {"Vzz_1e21_V_per_m2": -4.22, "asymmetry": 0.0, "isotope": "61Ni", "quadrupole_coupling_size_MHz": 16.5, "highest_NQR_line_MHz": 8.27}, "Ni2": {"Vzz_1e21_V_per_m2": -5.18, "asymmetry": 0.41, "isotope": "61Ni", "quadrupole_coupling_size_MHz": 20.3, "highest_NQR_line_MHz": 10.4}, "Ni3": {"Vzz_1e21_V_per_m2": -5.27, "asymmetry": 0.0, "isotope": "61Ni", "quadrupole_coupling_size_MHz": 20.6, "highest_NQR_line_MHz": 10.3}, "Ni4": {"Vzz_1e21_V_per_m2": -4.75, "asymmetry": 0.25, "isotope": "61Ni", "quadrupole_coupling_size_MHz": 18.6, "highest_NQR_line_MHz": 9.39}, "As": {"Vzz_1e21_V_per_m2": 1.43, "asymmetry": 0.0, "Vzz_axis": "along c", "isotope": "75As", "quadrupole_coupling_size_MHz": 10.8, "highest_NQR_line_MHz": 5.39}}}, "ground_state": {"method": "r²SCAN", "program": "our DFT code", "energy_above_hull_meV_per_atom": 65, "magnetic_order": "ferromagnetic", "kind_of_order_is_decided_in_this_method": false}, "notes_on_the_results": {"notes": ["By Löwdin's projections, As's p orbital along the axis of Vzz holds 1.27 electrons, and the two across it 1.29 each on average. These counts move charge from anions to cations, so they compare only between sites with like neighbours, and to about 0.03 electron. In our tests an imbalance of under 0.2 electron followed the gradient poorly.", "At Nb, Ni1, Ni2, Ni3 and Ni4, a coarser mesh of k-points may change the gradient by up to a quarter, or by 0.04 × 10²¹ V/m² where it is small.", "The remaining notes are on the crystal's structure and ground state.", "The magnetic order is undecided, since the lowest states are too close to rank with confidence. DFT often gives a metal weak moments that the real one lacks, so this one's may not be real."]}, "run_times": {"this_property": ["Our DFT code, r²SCAN single point with electric field gradients, 2 runs (12 atoms, spin-polarised): 34 s (588 k-points) and 62 s (1,296 k-points) on 16 vCPUs (Intel Xeon).", "Our DFT code, r²SCAN single point (12 atoms, 784 k-points, spin-polarised): 51 s on 16 vCPUs (Intel Xeon).", "Together these used 39 vCPU-minutes."]}}